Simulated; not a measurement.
{"material": "amorphous In₇₇Ga₁₇Sn₆ oxide", "family": "amorphous oxide semiconductors", "design": {"base": "In", "second": "Sn", "second_percent": 6, "third": "Ga", "third_percent": 17, "fourth": null, "fourth_percent": 0}, "nominal_atomic_percent": {"Ga": 6.72, "In": 30.43, "O": 60.47, "Sn": 2.37}, "method": "One cell of this glass, which learned potentials quenched from the melt and DFT then relaxed. One cell's values scatter about the glass's. Springs kept the hot anions from pairing. So fast a quench leaves more disorder than a real glass has, and the composition may really crystallise or unmix. VASP then calculated the cells in r²SCAN+rVV10 at one k-point, without spin. A cell counts as relaxed if no force is over 0.15 eV/Å. A learned potential proposes how the ions follow a strain or a field, and directions in which it slides are pinned. That can leave one cell's modulus a fifth too high. The moduli are Voigt's averages, an upper bound. Neighbours are counted within 1.32 times the cation's usual distance to its three nearest anions, and their means are over the cations. The mean bond length averages each kind of bond's median. The formation energy is from the elements' crystals and molecules, whose runs had their own cutoff and k-meshes, with no correction. The electrons' responses are plain r²SCAN's. ε∞ is from our DFT code, by perturbation theory on a 3×3×3 mesh, with the cells as VASP had relaxed them. The ions' part of κ is VASP's, with Born charges from a finite field at one k-point. The spectrum is VASP's, of independent electrons on a 3×3×3 mesh, with the empty bands raised by HSE06's shift. Tauc's line is fitted where α is 30,000 to 200,000 per cm, and no gap is given where it ends well below the cells' lowest transitions. The index is at 633 nm, from our DFT code's ε∞, with that spectrum's dispersion.", "check_against_measurements": {"summary": "Against measurements on dense films and bulk glasses of oxides and oxynitrides, this method's mean error, and its root-mean-square error in a change, were: density 1% low and 5% (45 cases); Young's modulus 18% low and 21% (29 cases); index 1% high and 3% (34 cases); dielectric constant κ 3% low and 37% (76 cases); Tauc gap 13% low and 23% (31 cases, and 1 with no value). Over amorphous materials of all sorts, they were 1% high and 2% for 50 bond lengths, and 1% high and 13% for 53 coordination numbers. No formation energy or thermal conductivity was compared. Those cases had ε∞ from VASP's finite field at one k-point, so the index and κ with our DFT code's ε∞ haven't been compared with measurements.", "properties": {"density": {"bar": "met", "least_change_taken_as_resolved": "12%"}, "Young's modulus": {"bar": "missed, with an error in a change of 21% (23% among films), against a bar of 11% and 64% for predicting no change", "least_change_taken_as_resolved": "26%"}, "refractive index": {"bar": "missed, with an error in a change of 4.1% among films, against a bar of 3.5% and 19% for predicting no change", "least_change_taken_as_resolved": "7%"}, "dielectric constant κ": {"bar": "missed, with an error in a change of 37% (45% among films), against a bar of 15% and 90% for predicting no change", "least_change_taken_as_resolved": "57%"}, "mean bond length": {"bar": "missed, with an error in a change of 2.7% among films, against a bar of 2% and 22% for predicting no change", "least_change_taken_as_resolved": "4%"}, "mean coordination number": {"bar": "missed, with an error in a change of 13% (15% among films), against a bar of 10% and 69% for predicting no change", "least_change_taken_as_resolved": "17%"}}}, "atoms_in_the_cell": {"Ga": 7, "In": 31, "O": 61, "Sn": 2}, "density_g_per_cm3": 6.671, "youngs_modulus_gpa": 103.242, "mean_coordination": 5.575, "mean_bond_length_angstrom": 2.124, "formation_energy_ev_per_atom": -1.821, "static_dielectric_constant": 15.701, "refractive_index": 2.163, "bulk_modulus_gpa": 95.026, "shear_modulus_gpa": 39.139, "electronic_dielectric_constant": 4.399, "hse06_gap_between_levels_at_gamma_ev": 2.336, "failures": [], "structure_from_the_learned_potential": {"cubic_cell_side_angstrom": 10.971, "positions_angstrom": {"Ga": [[5.926, 3.911, 3.611], [5.805, 1.627, 1.14], [0.29, 7.476, 6.247], [9.749, 10.532, 6.484], [2.723, 5.318, 4.788], [1.223, 1.106, 7.972], [10.907, 0.589, 2.273]], "In": [[6.453, 1.539, 9.098], [3.814, 9.959, 8.272], [2.599, 3.254, 2.12], [9.884, 9.066, 3.583], [6.42, 3.859, 7.089], [2.76, 6.633, 10.282], [4.394, 6.738, 7.583], [4.522, 7.73, 4.57], [9.518, 0.554, 10.425], [7.612, 6.446, 2.561], [3.695, 3.407, 9.552], [8.426, 6.653, 7.208], [4.164, 0.199, 3.309], [4.678, 9.415, 0.472], [6.705, 5.084, 10.166], [2.028, 8.719, 2.525], [8.659, 3.415, 2.003], [1.781, 10.286, 5.448], [7.6, 9.005, 9.307], [1.407, 4.467, 7.341], [4.032, 1.961, 6.035], [2.345, 0.542, 0.082], [0.511, 5.744, 2.222], [0.244, 3.245, 10.432], [0.381, 9.077, 8.811], [7.462, 1.543, 4.801], [0.963, 2.537, 4.741], [9.299, 4.675, 4.856], [9.306, 3.065, 7.765], [7.699, 9.882, 1.378], [6.482, 9.952, 6.34]], "O": [[7.594, 3.421, 9.109], [7.694, 1.923, 6.955], [7.399, 4.954, 1.133], [10.636, 5.088, 0.375], [9.727, 2.353, 0.627], [10.72, 4.569, 8.756], [5.744, 3.047, 5.237], [2.964, 5.266, 8.676], [5.795, 10.758, 1.888], [0.744, 10.289, 3.452], [10.76, 3.558, 6.15], [10.583, 9.134, 5.537], [4.719, 5.573, 10.925], [8.304, 4.669, 6.73], [6.042, 5.63, 8.165], [2.966, 0.391, 7.024], [0.818, 7.529, 10.21], [5.371, 2.698, 10.607], [4.286, 4.436, 3.004], [2.667, 3.622, 5.784], [9.687, 6.67, 5.457], [4.149, 10.963, 10.126], [0.769, 2.153, 2.7], [8.277, 10.612, 5.392], [4.323, 5.939, 5.66], [2.333, 5.294, 1.107], [1.519, 6.116, 6.044], [7.181, 5.129, 4.113], [3.847, 8.059, 9.11], [6.729, 2.515, 2.57], [8.127, 8.372, 2.81], [3.04, 10.297, 1.623], [1.971, 2.718, 8.417], [3.358, 7.816, 0.979], [9.555, 5.206, 2.843], [5.565, 0.402, 5.015], [5.554, 7.206, 2.789], [0.3, 0.746, 6.332], [4.075, 1.809, 1.964], [9.2, 10.888, 2.541], [6.13, 10.541, 8.33], [7.446, 8.378, 7.357], [0.367, 0.145, 0.547], [0.238, 7.738, 2.542], [1.615, 10.699, 9.162], [4.899, 2.603, 7.909], [7.344, 0.789, 10.911], [1.493, 4.438, 3.604], [3.301, 9.399, 4.172], [8.318, 6.569, 9.51], [2.691, 1.2, 4.54], [9.032, 2.694, 4.045], [1.601, 8.783, 7.035], [9.064, 9.497, 10.708], [4.804, 8.642, 6.469], [10.512, 1.773, 8.962], [2.191, 2.687, 0.066], [6.492, 8.597, 0.062], [10.384, 7.296, 7.973], [9.609, 10.198, 8.269], [2.893, 6.78, 3.466]], "Sn": [[10.264, 6.268, 9.794], [4.13, 6.109, 1.858]]}}, "structure_relaxed_by_dft": {"cubic_cell_side_angstrom": 10.941, "positions_angstrom": {"Ga": [[5.908, 3.897, 3.596], [5.808, 1.615, 1.129], [0.322, 7.464, 6.244], [9.717, 10.541, 6.486], [2.741, 5.278, 4.765], [1.239, 1.121, 7.951], [10.835, 0.601, 2.241]], "In": [[6.423, 1.527, 9.059], [3.784, 9.925, 8.236], [2.579, 3.235, 2.125], [9.819, 9.068, 3.634], [6.394, 3.865, 7.039], [2.737, 6.624, 10.257], [4.364, 6.723, 7.558], [4.502, 7.712, 4.551], [9.494, 0.519, 10.372], [7.6, 6.424, 2.552], [3.701, 3.432, 9.547], [8.421, 6.642, 7.176], [4.156, 0.198, 3.289], [4.654, 9.38, 0.448], [6.68, 5.048, 10.136], [1.985, 8.721, 2.507], [8.66, 3.397, 1.991], [1.773, 10.264, 5.43], [7.57, 8.96, 9.286], [1.402, 4.461, 7.323], [4.023, 1.957, 6.006], [2.342, 0.555, 0.075], [0.503, 5.743, 2.225], [0.244, 3.233, 10.405], [0.385, 9.055, 8.817], [7.471, 1.514, 4.733], [0.919, 2.511, 4.721], [9.294, 4.67, 4.841], [9.281, 3.05, 7.732], [7.671, 9.835, 1.377], [6.47, 9.922, 6.31]], "O": [[7.582, 3.4, 9.065], [7.702, 1.888, 6.894], [7.364, 4.921, 1.136], [10.573, 5.065, 0.388], [9.713, 2.309, 0.631], [10.69, 4.572, 8.739], [5.729, 3.018, 5.214], [2.947, 5.276, 8.645], [5.776, 10.714, 1.875], [0.706, 10.287, 3.446], [10.731, 3.565, 6.145], [10.598, 9.136, 5.564], [4.686, 5.527, 10.891], [8.283, 4.666, 6.702], [6.001, 5.607, 8.152], [2.953, 0.41, 6.998], [0.802, 7.511, 10.217], [5.387, 2.715, 10.579], [4.25, 4.425, 3.018], [2.655, 3.599, 5.777], [9.685, 6.676, 5.423], [4.159, 0.014, 10.084], [0.755, 2.154, 2.668], [8.279, 10.544, 5.337], [4.349, 5.907, 5.637], [2.305, 5.274, 1.098], [1.558, 6.114, 6.038], [7.167, 5.113, 4.117], [3.854, 8.044, 9.116], [6.739, 2.486, 2.581], [8.086, 8.352, 2.835], [3.022, 10.28, 1.61], [1.978, 2.732, 8.421], [3.329, 7.799, 0.985], [9.517, 5.204, 2.831], [5.566, 0.381, 4.977], [5.541, 7.177, 2.778], [0.297, 0.78, 6.307], [4.081, 1.822, 1.959], [9.122, 10.885, 2.547], [6.115, 10.505, 8.296], [7.444, 8.364, 7.317], [0.365, 0.104, 0.53], [0.202, 7.732, 2.567], [1.628, 10.672, 9.139], [4.884, 2.61, 7.887], [7.333, 0.765, 10.861], [1.459, 4.419, 3.606], [3.274, 9.37, 4.156], [8.273, 6.555, 9.489], [2.68, 1.201, 4.504], [9.069, 2.675, 4.031], [1.649, 8.765, 7.056], [9.052, 9.422, 10.692], [4.778, 8.621, 6.457], [10.491, 1.767, 8.934], [2.191, 2.687, 0.074], [6.468, 8.546, 0.068], [10.364, 7.284, 7.963], [9.581, 10.184, 8.272], [2.871, 6.757, 3.457]], "Sn": [[10.217, 6.255, 9.785], [4.106, 6.091, 1.849]]}}, "run_times": ["r²SCAN response to a field in our DFT code, 4 runs (99 to 101 atoms): 27 to 32 s each on one H100."]}